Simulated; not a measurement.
{"material": "amorphous Ge₀.₆Zr₀.₄O₂ on monolayer WS₂", "family": "amorphous insulators on monolayer channels", "design": {"channel": "WS2", "host": "Ge", "guest": "Zr", "share": 0.4, "nitrogen": 0}, "what": "one periodic stack of amorphous Ge₀.₆Zr₀.₄O₂ and monolayer WS₂, with two interfaces", "formula": "W12Zr16Ge24H8O84S24", "method": "A stack is periodic, with one perfect trigonal prismatic sheet of 12 formula units between the two faces of a film of the insulator. The film was melted and quenched alone by the learned potential PET-MAD, with every mass set to 25 u, and four hydrogens on each face, which extra anions balance (two H₂O in an oxide). Restraints kept it within 21 Å, the anions apart, and each hydrogen on an anion near its face. That potential, with D3's dispersion, laid the sheet on the film and set the stack's height. Then r²SCAN+rVV10 relaxed its atoms for up to about eight steps at Γ, and r²SCAN at one other k-point lined up the sheet and the film's middle by the potentials at their atoms. The insulator's edges are medians over 6 cells of the glass alone, which PET-MAD quenched and r²SCAN relaxed. They are from PBE0 with 1/ε∞ of exact exchange, in one snapshot of PET-MAD's zero-point and 300 K vibrations. The sheet is cut from the 2H crystal, as r²SCAN+rVV10 relaxes that. Its edges are the free sheet's in HSE06, each moved as spin–orbit coupling moves r²SCAN's. The code is our DFT code, but for the crystal, the spin–orbit shifts and the glass's ε∞, which are VASP's.", "check_against_measurements": {"summary": "This method failed its check, against 20 barriers for holes by photoemission on MoS₂ and WS₂ of one or more layers. A change of insulator was 1.31 eV off (root mean square), where 0.5 was allowed and predicting no change gives 1.28. The values were 1.0 eV off, and the worst, one each of TiO₂ and ZnO, 2.5 eV. Three changes of channel on silica were 0.95 eV off, against 0.57. Six conduction edges by internal photoemission were from 0.4 eV too low to 1.4 eV too high. These figures are from before hydrogen was tethered to the anions in the melt. The channel's gap, which the barrier for electrons subtracts, is unchecked, as are the density, the permittivity and the bonds.", "properties": {}}, "caveats": ["The barriers rest on the dipoles of the film's faces, which the potential and the assumed amount of hydrogen set, and the standard errors leave that out. The potential feels no long-range field, and nothing keeps a film unpolarised. So a stack's barriers are for the film's middle, between faces whose own can differ by 2 eV. An insulator that is grown on a sheet may meet it quite differently, and its screening of the sheet's gap isn't included.", "A stack has a gap if r²SCAN gives it over 0.3 eV at its one k-point. The others are averaged in, and the mean is unsound if they are the majority.", "By our own rule, a cell is partly crystallised if its cations' strongest Bragg peak is over half a perfect crystal's. Glassy ones have 0.15 to 0.4 of it, and some lie between.", "The hybrid's gaps of these glasses can miss those of real films by about 2 eV either way. Silica's is 9.9 eV against a measured 8.9 (Afanas'ev and Stesmans, 2000).", "The quick quench leaves defects in some films, such as molecules of water, or silicon with under four anions."], "this_stack": {"electron_barrier_ev": 1.107, "hole_barrier_ev": 3.138, "r2scan_gap_at_one_k_point_ev": 2.489}, "mean_of_all_stacks": {"electron_barrier_ev": 1.035, "hole_barrier_ev": 3.21, "percent_with_a_gap": 93.75}, "partly_crystallised": false, "strongest_bragg_peak_of_the_cations": 0.194, "closest_pair_across_without_hydrogen": {"atoms": "S–O", "angstrom": 2.91}, "hydrogens_on_no_anion": 0, "oxygens_with_two_or_more_hydrogens": 1, "quench_ps": 14.7, "structure_from_learned_potential": {"lattice_angstrom": [[10.97, 0.0, 0.0], [-5.485, 9.5, 0.0], [0.0, 0.0, 26.428]], "sites_fractional": [["W", 0.1789, 0.67, 0.0641], ["S", 0.8468, 0.3369, 0.006], ["S", 0.8458, 0.3376, 0.1243], ["W", 0.3464, 0.0032, 0.0635], ["S", 0.0119, 0.6702, 0.0051], ["S", 0.0133, 0.6714, 0.1234], ["W", 0.1805, 0.1708, 0.0647], ["S", 0.8464, 0.8392, 0.0065], ["S", 0.8472, 0.8377, 0.124], ["W", 0.3462, 0.5039, 0.0649], ["S", 0.0131, 0.1716, 0.0069], ["S", 0.0139, 0.1705, 0.1243], ["W", 0.5127, 0.8376, 0.0646], ["S", 0.1794, 0.5029, 0.0057], ["S", 0.1805, 0.5057, 0.1241], ["W", 0.513, 0.3376, 0.0648], ["S", 0.1789, 0.0043, 0.0048], ["S", 0.1805, 0.0021, 0.122], ["W", 0.6798, 0.6709, 0.065], ["S", 0.3464, 0.3374, 0.0056], ["S", 0.3461, 0.337, 0.1239], ["W", 0.846, 0.0044, 0.0654], ["S", 0.5134, 0.6712, 0.0059], ["S", 0.5132, 0.6717, 0.1238], ["W", 0.6797, 0.1703, 0.065], ["S", 0.3466, 0.8366, 0.0047], ["S", 0.3449, 0.837, 0.1228], ["W", 0.8462, 0.5037, 0.0648], ["S", 0.514, 0.1712, 0.0054], ["S", 0.5111, 0.1691, 0.1235], ["W", 0.0128, 0.8369, 0.0641], ["S", 0.6798, 0.5048, 0.0058], ["S", 0.6797, 0.5045, 0.1239], ["W", 0.0134, 0.3384, 0.0655], ["S", 0.6804, 0.0041, 0.0059], ["S", 0.6786, 0.0034, 0.1242], ["O", 0.5228, 0.8431, 0.6193], ["O", 0.3268, 0.8508, 0.7162], ["O", 0.231, 0.0, 0.7685], ["O", 0.1783, 0.6355, 0.3583], ["O", 0.9007, 0.6557, 0.5286], ["O", 0.5632, 0.4628, 0.5549], ["O", 0.4746, 0.7231, 0.7177], ["Ge", 0.7889, 0.3381, 0.6003], ["Ge", 0.9367, 0.7275, 0.788], ["O", 0.5668, 0.9648, 0.7795], ["O", 0.976, 0.2294, 0.4302], ["O", 0.3177, 0.3212, 0.6159], ["O", 0.3617, 0.6178, 0.546], ["O", 0.5543, 0.1632, 0.3], ["Zr", 0.5954, 0.6383, 0.7345], ["O", 0.8983, 0.5245, 0.6287], ["Ge", 0.5282, 0.8303, 0.8241], ["Ge", 0.7227, 0.0375, 0.525], ["O", 0.5525, 0.8815, 0.5103], ["O", 0.4402, 0.2821, 0.8179], ["O", 0.3027, 0.2814, 0.2956], ["Zr", 0.0482, 0.116, 0.4636], ["O", 0.1801, 0.7199, 0.2497], ["O", 0.7824, 0.2966, 0.3824], ["Zr", 0.6374, 0.8171, 0.4418], ["O", 0.4414, 0.7481, 0.4194], ["O", 0.7353, 0.502, 0.3449], ["O", 0.1715, 0.5874, 0.6222], ["O", 0.4839, 0.5141, 0.4684], ["Ge", 0.356, 0.0314, 0.445], ["Zr", 0.8596, 0.6672, 0.6747], ["Ge", 0.0584, 0.8993, 0.4071], ["O", 0.4084, 0.1935, 0.7116], ["Ge", 0.0403, 0.4634, 0.6646], ["Ge", 0.1546, 0.1171, 0.2848], ["Ge", 0.799, 0.1729, 0.4213], ["O", 0.1272, 0.3551, 0.6805], ["O", 0.455, 0.9427, 0.229], ["O", 0.1652, 0.0748, 0.2217], ["Zr", 0.8982, 0.8639, 0.5415], ["O", 0.9534, 0.0588, 0.8994], ["Zr", 0.0645, 0.7147, 0.5847], ["Ge", 0.1811, 0.5234, 0.5616], ["O", 0.1496, 0.3543, 0.5579], ["O", 0.6312, 0.29, 0.6289], ["O", 0.2187, 0.4958, 0.7742], ["Zr", 0.4871, 0.3333, 0.6541], ["Zr", 0.2119, 0.673, 0.7684], ["O", 0.3473, 0.7399, 0.8272], ["O", 0.4147, 0.4442, 0.7171], ["O", 0.7304, 0.4804, 0.4601], ["O", 0.614, 0.7323, 0.8039], ["O", 0.7214, 0.9996, 0.3931], ["O", 0.9796, 0.5054, 0.4411], ["O", 0.1174, 0.9091, 0.5581], ["O", 0.2641, 0.518, 0.2734], ["Ge", 0.303, 0.0239, 0.5597], ["Zr", 0.828, 0.9601, 0.3296], ["O", 0.1138, 0.074, 0.67], ["O", 0.2932, 0.8307, 0.5689], ["O", 0.2193, 0.0667, 0.4259], ["O", 0.3475, 0.0692, 0.6237], ["O", 0.7584, 0.8004, 0.6961], ["O", 0.4063, 0.8676, 0.3274], ["O", 0.8091, 0.7839, 0.2982], ["Ge", 0.1567, 0.587, 0.2914], ["O", 0.3097, 0.1797, 0.5328], ["Ge", 0.8924, 0.5104, 0.4951], ["O", 0.8834, 0.067, 0.6529], ["Zr", 0.3524, 0.3694, 0.5391], ["O", 0.7803, 0.6078, 0.7559], ["Ge", 0.7026, 0.9911, 0.6277], ["O", 0.6834, 0.7269, 0.3856], ["Ge", 0.3514, 0.4538, 0.3107], ["O", 0.6375, 0.9122, 0.8751], ["O", 0.0963, 0.7825, 0.6565], ["O", 0.6876, 0.9874, 0.2906], ["O", 0.9795, 0.4782, 0.3028], ["Ge", 0.4349, 0.8008, 0.5621], ["O", 0.3099, 0.4706, 0.3738], ["O", 0.5029, 0.1101, 0.4072], ["Zr", 0.9368, 0.5339, 0.3715], ["O", 0.7137, 0.1512, 0.4787], ["O", 0.9995, 0.8983, 0.4709], ["O", 0.8073, 0.3668, 0.5361], ["Ge", 0.3214, 0.1798, 0.7707], ["O", 0.7576, 0.9269, 0.5731], ["Ge", 0.5077, 0.8969, 0.7187], ["O", 0.9777, 1.0, 0.3892], ["Zr", 0.5908, 0.2759, 0.3617], ["O", 0.7103, 0.7278, 0.4984], ["O", 0.7131, 0.7213, 0.9069], ["O", 0.2374, 0.3099, 0.4653], ["O", 0.9069, 0.7981, 0.8406], ["Ge", 0.3306, 0.7812, 0.3837], ["Ge", 0.6923, 0.6346, 0.3318], ["Ge", 0.6494, 0.547, 0.4989], ["O", 0.6454, 0.53, 0.6717], ["O", 0.0364, 0.5466, 0.7181], ["O", 0.1745, 0.9904, 0.3211], ["Ge", 0.5365, 0.998, 0.289], ["O", 0.6465, 0.0307, 0.6853], ["O", 0.9945, 0.1091, 0.2934], ["O", 0.5316, 0.5517, 0.2989], ["O", 0.4563, 0.3317, 0.3884], ["Zr", 0.2273, 0.967, 0.6895], ["O", 0.9959, 0.8374, 0.7301], ["O", 0.7101, 0.1225, 0.582], ["O", 0.4072, 0.0296, 0.5065], ["O", 0.1879, 0.2253, 0.764], ["Zr", 0.0796, 0.1938, 0.6178], ["Ge", 0.3699, 0.4016, 0.4205], ["Ge", 0.2395, 0.3871, 0.734], ["O", 0.9306, 0.316, 0.6255], ["O", 0.8836, 0.7674, 0.6092], ["O", 0.8221, 0.9866, 0.483], ["O", 0.9848, 0.7365, 0.3791], ["Zr", 0.9267, 0.9836, 0.7169], ["O", 0.2535, 0.8548, 0.4225], ["O", 0.878, 0.0123, 0.7841], ["O", 0.0596, 0.6805, 0.8037], ["Zr", 0.821, 0.9201, 0.8525], ["O", 0.0262, 0.0915, 0.5481], ["O", 0.0771, 0.5753, 0.5304], ["H", 0.1583, 0.9131, 0.299], ["H", 0.4572, 0.0199, 0.2107], ["H", 0.0957, 0.0834, 0.202], ["H", 0.2782, 0.7873, 0.2415], ["H", 0.6162, 0.6892, 0.9154], ["H", 0.5134, 0.2579, 0.8199], ["H", 0.7174, 0.6477, 0.8885], ["H", 0.0003, 0.1531, 0.9118]]}, "structure_after_r2scan": {"lattice_angstrom": [[10.97, 0.0, 0.0], [-5.485, 9.5, 0.0], [0.0, 0.0, 26.428]], "sites_fractional": [["W", 0.2131, 0.6456, 0.0678], ["S", 0.8809, 0.3123, 0.0092], ["S", 0.8795, 0.3129, 0.1281], ["W", 0.3809, 0.9787, 0.0674], ["S", 0.0462, 0.6453, 0.0084], ["S", 0.0467, 0.6457, 0.1274], ["W", 0.2146, 0.1457, 0.0688], ["S", 0.8807, 0.8136, 0.0092], ["S", 0.8811, 0.8124, 0.128], ["W", 0.3793, 0.4786, 0.0691], ["S", 0.0479, 0.1467, 0.0105], ["S", 0.0473, 0.1454, 0.1284], ["W", 0.5469, 0.8128, 0.0683], ["S", 0.2131, 0.478, 0.0092], ["S", 0.2134, 0.4806, 0.1283], ["W", 0.5469, 0.313, 0.0683], ["S", 0.2136, 0.9796, 0.0084], ["S", 0.2147, 0.9765, 0.1265], ["W", 0.714, 0.6464, 0.0685], ["S", 0.3798, 0.3127, 0.0093], ["S", 0.3807, 0.3124, 0.1283], ["W", 0.88, 0.9789, 0.0688], ["S", 0.5452, 0.6444, 0.0099], ["S", 0.5471, 0.6465, 0.128], ["W", 0.714, 0.1458, 0.0684], ["S", 0.3806, 0.8118, 0.0082], ["S", 0.3793, 0.8114, 0.1268], ["W", 0.88, 0.4791, 0.0682], ["S", 0.5482, 0.147, 0.0087], ["S", 0.5465, 0.1457, 0.1273], ["W", 0.0467, 0.812, 0.0679], ["S", 0.7134, 0.48, 0.0089], ["S", 0.7138, 0.4795, 0.1277], ["W", 0.047, 0.3132, 0.0692], ["S", 0.7144, 0.9793, 0.009], ["S", 0.7129, 0.979, 0.128], ["O", 0.5495, 0.8324, 0.6156], ["O", 0.3113, 0.8547, 0.715], ["O", 0.2381, 0.0197, 0.7639], ["O", 0.1693, 0.6383, 0.3578], ["O", 0.8968, 0.6689, 0.5295], ["O", 0.527, 0.4683, 0.563], ["O", 0.463, 0.7323, 0.715], ["Ge", 0.7787, 0.3658, 0.6009], ["Ge", 0.9231, 0.7362, 0.7868], ["O", 0.5612, 0.973, 0.7769], ["O", 0.964, 0.2319, 0.4202], ["O", 0.2811, 0.3026, 0.6116], ["O", 0.3512, 0.6204, 0.5485], ["O", 0.5257, 0.1627, 0.2999], ["Zr", 0.5867, 0.6512, 0.7317], ["O", 0.8796, 0.5475, 0.6245], ["Ge", 0.5192, 0.8376, 0.8217], ["Ge", 0.7239, 0.0523, 0.525], ["O", 0.5579, 0.8878, 0.5129], ["O", 0.4353, 0.3107, 0.8112], ["O", 0.2919, 0.2782, 0.3041], ["Zr", 0.0348, 0.1153, 0.4546], ["O", 0.1694, 0.7212, 0.252], ["O", 0.7637, 0.2964, 0.3792], ["Zr", 0.626, 0.8238, 0.4435], ["O", 0.4272, 0.7644, 0.4245], ["O", 0.7226, 0.5057, 0.3451], ["O", 0.147, 0.5847, 0.6202], ["O", 0.4575, 0.5124, 0.4757], ["Ge", 0.3403, 0.0394, 0.4438], ["Zr", 0.852, 0.6911, 0.6716], ["Ge", 0.057, 0.9033, 0.3989], ["O", 0.4016, 0.2153, 0.7042], ["Ge", 0.0295, 0.4612, 0.6658], ["Ge", 0.1541, 0.115, 0.2857], ["Ge", 0.7861, 0.1765, 0.4177], ["O", 0.113, 0.3551, 0.6764], ["O", 0.4318, 0.9395, 0.2305], ["O", 0.1968, 0.0687, 0.2281], ["Zr", 0.9035, 0.8742, 0.5357], ["O", 0.9439, 0.0719, 0.901], ["Zr", 0.0612, 0.7239, 0.5848], ["Ge", 0.1685, 0.53, 0.559], ["O", 0.1212, 0.3558, 0.5562], ["O", 0.6129, 0.3061, 0.6227], ["O", 0.2069, 0.5027, 0.77], ["Zr", 0.4769, 0.3598, 0.6467], ["Zr", 0.1972, 0.6804, 0.7666], ["O", 0.3377, 0.7489, 0.8233], ["O", 0.4026, 0.4584, 0.7097], ["O", 0.7009, 0.4787, 0.4716], ["O", 0.6021, 0.7377, 0.802], ["O", 0.7098, 0.0, 0.3906], ["O", 0.9513, 0.5109, 0.4397], ["O", 0.1206, 0.9129, 0.5528], ["O", 0.2506, 0.5119, 0.2738], ["Ge", 0.3072, 0.0239, 0.5571], ["Zr", 0.8228, 0.9809, 0.3246], ["O", 0.0948, 0.0718, 0.6651], ["O", 0.3043, 0.8414, 0.5775], ["O", 0.2088, 0.0792, 0.4233], ["O", 0.3402, 0.0759, 0.6208], ["O", 0.7532, 0.8195, 0.6969], ["O", 0.4115, 0.8652, 0.3277], ["O", 0.7801, 0.7906, 0.3045], ["Ge", 0.1464, 0.5848, 0.2913], ["O", 0.3419, 0.1879, 0.5262], ["Ge", 0.8757, 0.52, 0.4959], ["O", 0.8682, 0.0855, 0.6602], ["Zr", 0.3174, 0.3478, 0.5366], ["O", 0.7696, 0.6196, 0.7526], ["Ge", 0.6981, 0.0075, 0.6277], ["O", 0.6458, 0.6979, 0.3948], ["Ge", 0.3403, 0.4546, 0.3129], ["O", 0.6253, 0.9197, 0.8734], ["O", 0.0859, 0.794, 0.656], ["O", 0.687, 0.0183, 0.2865], ["O", 0.9692, 0.4741, 0.3021], ["Ge", 0.4385, 0.8029, 0.5646], ["O", 0.304, 0.4846, 0.3753], ["O", 0.4907, 0.1196, 0.4077], ["Zr", 0.9231, 0.5373, 0.3684], ["O", 0.7109, 0.1595, 0.477], ["O", 0.9878, 0.894, 0.4626], ["O", 0.8218, 0.3778, 0.5375], ["Ge", 0.3221, 0.1993, 0.7644], ["O", 0.8019, 0.9845, 0.5732], ["Ge", 0.4934, 0.9047, 0.7172], ["O", 0.9685, 0.0018, 0.3825], ["Zr", 0.5736, 0.2809, 0.3607], ["O", 0.6954, 0.7347, 0.504], ["O", 0.7097, 0.7397, 0.9093], ["O", 0.2191, 0.3092, 0.4624], ["O", 0.892, 0.8056, 0.8395], ["Ge", 0.3197, 0.7867, 0.3828], ["Ge", 0.6721, 0.6354, 0.337], ["Ge", 0.6215, 0.5521, 0.5075], ["O", 0.6378, 0.5517, 0.6678], ["O", 0.0244, 0.5544, 0.7158], ["O", 0.1615, 0.9838, 0.3257], ["Ge", 0.5238, 0.0053, 0.2879], ["O", 0.6099, 0.0392, 0.6783], ["O", 0.9935, 0.1077, 0.2846], ["O", 0.5191, 0.55, 0.2996], ["O", 0.4549, 0.3517, 0.391], ["Zr", 0.2253, 0.9814, 0.6855], ["O", 0.9888, 0.8525, 0.7315], ["O", 0.6822, 0.121, 0.5802], ["O", 0.3778, 0.9906, 0.5009], ["O", 0.1788, 0.2324, 0.7579], ["Zr", 0.0517, 0.1788, 0.6123], ["Ge", 0.3613, 0.4141, 0.4223], ["Ge", 0.229, 0.3957, 0.7295], ["O", 0.8945, 0.3208, 0.632], ["O", 0.8837, 0.7957, 0.6064], ["O", 0.8193, 0.9939, 0.4804], ["O", 0.9693, 0.7375, 0.3715], ["Zr", 0.9238, 0.0008, 0.7202], ["O", 0.2351, 0.8701, 0.4123], ["O", 0.8704, 0.0257, 0.7866], ["O", 0.045, 0.6872, 0.8025], ["Zr", 0.8124, 0.933, 0.8549], ["O", 0.0535, 0.1068, 0.5382], ["O", 0.0811, 0.5985, 0.526], ["H", 0.151, 0.9069, 0.3043], ["H", 0.4145, 0.0079, 0.2137], ["H", 0.1409, 0.0764, 0.2012], ["H", 0.2675, 0.7887, 0.2431], ["H", 0.6106, 0.7009, 0.9159], ["H", 0.5118, 0.2927, 0.8171], ["H", 0.7237, 0.6683, 0.8933], ["H", 0.0357, 0.1321, 0.9148]]}, "definitions": "The barrier for holes is the channel's valence edge less the insulator's, and that for electrons is the insulator's conduction edge less the channel's. By our own rule, the glass's valence edge passes over one filled level for every 20 anions, which in oxides usually puts it 0.2 to 0.7 eV under the highest, and with nitrogen can put it further. Its conduction edge passes over up to as many empty levels that are spread over fewer than ten atoms.", "run_times": ["r²SCAN and HSE06 on the channel in our DFT code, 2 runs (3 to 12 atoms): 22 to 28 s each on 16 vCPUs (AMD EPYC, Intel Xeon).", "melt, quench and vibrations of the glass with PET-MAD, 6 runs (105 atoms): 1,312 to 3,438 s each on 4 vCPUs (AMD EPYC, Intel Xeon).", "r²SCAN relaxation of the glass in our DFT code, 6 runs (105 atoms): 125 to 722 s each on 16 vCPUs (AMD EPYC, Intel Xeon).", "levels of the glass in our DFT code, once with HSE06 and twice with dielectric-dependent PBE0, 6 runs (105 atoms): 249 to 643 s each on 16 vCPUs (AMD EPYC, Intel Xeon).", "melt and quench of the film with PET-MAD, 16 runs (132 atoms): 806 to 3,617 s each on 4 vCPUs (AMD EPYC, Intel Xeon).", "relaxation of the sheet on the film with PET-MAD and D3, 16 runs (168 atoms): 382 to 946 s each on 4 vCPUs (AMD EPYC, Intel Xeon).", "r²SCAN+rVV10 relaxation of the stack in our DFT code, 16 runs (168 atoms): 64 to 128 s each on 16 vCPUs (AMD EPYC, Intel Xeon)."]}